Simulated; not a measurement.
{"formula": "CaPd2InGa", "space_group": "P4/nmm", "property": "Bader charges", "method": {"name": "r²SCAN, with Bader's analysis of the density", "program": "our DFT code", "known_error": "In our tests on over 100 crystals, our DFT code's and VASP's mean charges of an element differed by 0.01 e in the median, and by about 0.3 e at most, in perchlorates, where our DFT code's match a calculation with all the electrons."}, "notes": ["Sites are numbered by element in the order of the structure's list, and are given only where an element's atoms differ by 0.05 e or more.", "A Bader charge is not an oxidation state: in a salt it's usually smaller, and in an alloy it also counts how the atoms share the space.", "Our own script averages the atoms' charges, and gives any maximum of the density on a bond between two like atoms of a non-metal or metalloid to those atoms.", "Electrons between the atoms, as in an electride, count as an atom's unless the density has a maximum there."], "values": {"mean_charges_e": {"Ca": 1.46, "Pd": -0.95, "In": 0.22, "Ga": 0.21}, "charges_of_unlike_sites_e": {"Pd1": -0.78, "Pd2": -1.11}, "mean_basin_volumes_Å3": {"Ca": 14.6, "Pd": 24.2, "In": 22.1, "Ga": 16.8}}, "structure": {"origin_choice": 2, "cell": {"a": 4.377, "c": 10.643}, "sites": [["Ca", "2c", 0.25, 0.25, 0.2313], ["Pd", "2a", 0.75, 0.25, 0], ["Pd", "2c", 0.25, 0.25, 0.6556], ["In", "2b", 0.75, 0.25, 0.5], ["Ga", "2c", 0.25, 0.25, 0.8851]], "relaxed_in": "r²SCAN", "starting_structure": "a calculated one from the Open Quantum Materials Database"}, "ground_state": {"method": "r²SCAN", "program": "our DFT code", "energy_above_hull_meV_per_atom": 43, "magnetic_order": "none"}, "run_times": {"this_property": ["Our DFT code, r²SCAN single point with Bader charges (10 atoms, 432 k-points): 27 s on 4 vCPUs (AMD EPYC)."]}}